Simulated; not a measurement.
{"material": "amorphous SiO₂/largely crystalline HfO₂ with an oxide layer of 50% Bi and 50% Zr", "family": "dipole layers between amorphous silica and largely crystalline hafnia", "design": {"dopant": "Bi", "codopant": "Zr", "share": 50}, "added_cations_1e14_per_cm2": {"Bi": 3.63, "Zr": 3.63}, "method": "Learned potentials made this structure. NEP89 quenched the two films, and PET-MAD relaxed them, and then, with every mass set to 25 u, melted the middle of the stack at 5000 K, held it at 3200 K for 4.5 ps, cooled it to 1400 K in 9 ps and then to 100 K, and relaxed it. r²SCAN at 500 eV (PAW, Γ point, dipole correction) then relaxed it for up to 12 steps, towards 0.12 eV/Å. Atoms tagged 0 stayed where the potentials put them, and those tagged 2 moved as one body. The undoped stacks' and crystalline oxides' values were calculated beforehand in the DFT code, with the same PAW files. A threshold shift is the vacuum step of a blank, which is the same stack with a layer of HfO₂, less this stack's.", "check_against_measurements": "This method missed its check: for six elements, differences between mean shifts were 0.32 V off, where 0.25 was allowed and predicting no change gives 0.44. That supports a large change's direction, and not its size. The other quantities are unchecked. No measured shift was compared for Bi. No measured shift was compared for Zr.", "limits": "There is no silicon channel, gate metal or fixed charge, and the layer was put at the interface by hand. The potentials have no explicit long-range electrostatics. PET-MAD's energies favour large dipoles more than r²SCAN's do, so it probably exaggerates differences between layers. The slab's free faces can set its gap. The melt's height is fixed by an assumed volume for each oxide, which the added thickness mostly repeats.", "note": "This is one small glass. Its step scatters from glass to glass by 0.6 to 1.2 V, depending on the layer, so only the mean of many is a prediction. A state's shares are as the DFT code divides it among the atoms, and another division would give other shares.", "zero_of_the_shifts": "The blank only adds HfO₂ to HfO₂, which should shift nothing, yet its vacuum step lies 0.26 ± 0.05 V from that of the stack with no layer, for an unknown cause. So the zero of these shifts is unsure by about that much, and those from the blank were mostly more negative than the measured ones.", "threshold_shift_of_all_cells_V": {"mean": -0.333, "standard_error": 0.068, "cells": 127, "mean_from_the_stack_with_no_layer": -0.069}, "r2SCAN": {"vacuum_step_hafnia_less_silica_eV": -1.402, "slab_gap_eV": 3.83, "highest_filled_state_shares": {"O": 0.95, "Si": 0.05, "Hf": 0.0, "Bi": 0.0, "Zr": 0.0}, "lowest_empty_state_shares": {"O": 0.44, "Si": 0.0, "Hf": 0.13, "Bi": 0.39, "Zr": 0.04}, "threshold_shift_V": 0.451, "largest_force_left_eV_per_angstrom": 0.081, "dopants": {"Bi": {"effective_coordination_number": 4.58, "oxygen_bond_angstrom": 2.286, "share_of_its_oxygens_on_Si": 0.15, "share_of_its_oxygens_on_Hf": 0.65}, "Zr": {"effective_coordination_number": 5.84, "oxygen_bond_angstrom": 2.106, "share_of_its_oxygens_on_Si": 0.16, "share_of_its_oxygens_on_Hf": 0.58}}, "Si_O_Si_bridges": 45, "oxygens_on_one_Si": 6, "O_O_bonds": 0}, "structure_from_the_learned_potentials": {"cell_angstrom": [10.5, 10.5, 29.0], "elements": "O O O O Si O O Si O O O Si O O Si O O Si O O O O O O O O O O Si O Si O Si O O Si O Si O O O O Si O Si O O Si O O Si Si Si O O Si O O O O O Si Si O Si Si O Si Si Si O O O O O O O O O O Hf Hf Hf Hf Hf O Hf O O Hf Hf O O O O O O O O Hf O O O Hf Hf O Hf O O Hf Hf O Hf O O Hf O O O O O O Hf O O Hf Hf Hf O O Hf Hf Hf O Hf O O O O O O O O O Bi Bi O O O Bi O O O O Zr Zr Zr O O O Bi O O Zr O O", "tags": "0100001010110000100011001011011001110111011010101010100011111110001101102121212122212111221212222211221212211112222121111221121121112222111112211111111111111111111111", "positions_angstrom": [[1.927, 1.31, 7.497], [8.692, 6.664, 14.227], [3.949, 4.829, 5.726], [0.362, 1.265, 5.376], [1.901, 1.433, 5.864], [4.692, 8.739, 5.242], [6.828, 5.889, 12.61], [2.369, 4.428, 5.856], [0.832, 1.112, 11.792], [0.579, 6.617, 7.3], [1.413, 7.532, 13.677], [5.717, 5.229, 11.624], [9.398, 4.539, 7.077], [5.057, 4.369, 7.927], [8.849, 8.543, 5.922], [2.846, 0.21, 5.35], [0.498, 8.904, 11.735], [0.757, 1.27, 8.614], [10.086, 7.746, 5.201], [2.122, 8.178, 5.721], [7.98, 8.359, 12.332], [9.31, 6.027, 11.756], [7.41, 8.107, 5.289], [7.438, 3.297, 8.302], [5.617, 2.436, 9.854], [5.612, 6.641, 6.536], [4.849, 8.135, 9.632], [2.936, 8.327, 11.49], [5.364, 5.053, 6.496], [0.284, 3.856, 11.67], [4.083, 2.629, 12.472], [6.166, 9.104, 7.36], [8.04, 3.655, 6.825], [2.706, 2.964, 11.697], [10.459, 5.195, 9.4], [8.57, 8.248, 9.072], [9.86, 1.13, 7.809], [10.434, 10.211, 10.942], [4.694, 1.24, 11.866], [0.958, 2.557, 9.585], [2.357, 2.89, 5.303], [9.259, 9.403, 9.885], [8.173, 6.786, 12.608], [6.804, 4.389, 6.015], [1.194, 2.571, 11.207], [1.598, 4.3, 7.312], [5.274, 8.67, 12.382], [5.981, 8.136, 6.052], [7.121, 10.49, 13.601], [1.528, 5.65, 5.101], [5.571, 0.956, 10.502], [9.491, 1.085, 6.222], [6.086, 3.743, 9.054], [8.904, 10.156, 5.77], [3.611, 9.394, 7.548], [0.962, 7.053, 5.783], [5.099, 3.916, 12.374], [1.308, 6.323, 11.33], [7.661, 7.194, 9.696], [0.871, 0.003, 9.595], [6.357, 4.819, 10.216], [7.763, 9.996, 12.194], [4.466, 7.9, 11.212], [8.875, 8.168, 7.496], [4.966, 9.235, 8.439], [0.256, 5.11, 7.815], [4.532, 6.292, 11.444], [0.072, 5.33, 11.016], [3.306, 9.262, 5.949], [1.561, 7.748, 12.067], [4.985, 0.126, 9.263], [8.444, 2.309, 6.002], [2.519, 6.572, 23.836], [2.478, 0.106, 20.23], [2.515, 1.323, 23.839], [6.008, 0.549, 20.062], [6.016, 9.012, 23.895], [6.278, 7.999, 15.408], [4.264, 1.362, 21.885], [6.231, 5.291, 16.303], [9.517, 5.201, 22.365], [4.267, 2.616, 23.469], [0.768, 7.864, 23.467], [2.566, 4.102, 18.625], [7.766, 7.865, 23.466], [4.552, 3.155, 18.995], [0.792, 6.764, 19.732], [9.517, 0.173, 20.289], [7.766, 1.365, 21.884], [0.767, 2.614, 23.468], [0.676, 1.386, 19.689], [2.517, 9.013, 23.899], [2.524, 7.94, 20.08], [0.768, 4.086, 22.079], [0.763, 1.364, 21.883], [2.517, 3.764, 23.896], [9.515, 6.569, 23.837], [7.764, 6.615, 21.882], [3.925, 2.515, 14.101], [2.459, 9.313, 18.596], [6.015, 6.572, 23.837], [9.517, 3.76, 23.89], [9.843, 1.562, 15.098], [2.519, 10.451, 22.37], [9.814, 8.926, 17.646], [6.016, 1.323, 23.839], [6.016, 5.201, 22.366], [9.589, 6.9, 16.69], [0.785, 5.23, 18.403], [5.984, 4.377, 18.179], [4.085, 1.458, 19.793], [7.766, 9.338, 22.079], [6.017, 10.452, 22.369], [9.517, 9.009, 23.89], [6.017, 3.763, 23.894], [7.953, 1.33, 19.726], [4.264, 6.613, 21.88], [3.707, 10.149, 14.73], [6.07, 7.982, 19.838], [4.147, 5.504, 18.142], [6.008, 5.418, 20.104], [4.266, 4.086, 22.08], [4.266, 7.863, 23.467], [0.706, 10.423, 18.239], [2.73, 3.616, 16.584], [7.767, 2.616, 23.468], [7.796, 6.908, 19.746], [7.577, 6.744, 16.201], [4.267, 9.336, 22.08], [2.579, 5.433, 20.234], [0.1, 6.741, 14.982], [4.3, 6.837, 19.712], [9.518, 10.451, 22.367], [0.77, 9.337, 22.08], [2.517, 5.201, 22.367], [7.766, 4.088, 22.078], [9.571, 7.946, 19.544], [1.827, 1.342, 15.624], [7.38, 2.917, 18.566], [9.471, 5.496, 20.251], [9.197, 3.566, 16.634], [9.517, 1.319, 23.84], [0.766, 6.612, 21.882], [10.346, 9.06, 15.662], [5.969, 9.49, 18.039], [0.674, 0.05, 14.321], [7.717, 8.148, 17.747], [9.223, 0.154, 12.028], [7.813, 5.562, 18.208], [7.87, 1.728, 16.131], [4.147, 8.278, 18.114], [3.715, 0.525, 17.957], [1.113, 7.935, 17.979], [0.697, 4.893, 15.094], [0.644, 3.055, 15.994], [5.519, 9.439, 14.259], [3.925, 1.26, 15.912], [6.886, 0.136, 10.966], [2.347, 2.602, 19.984], [5.825, 0.297, 15.996], [4.306, 4.469, 15.324], [0.738, 2.775, 18.051], [5.295, 2.97, 16.405], [9.473, 4.146, 18.576], [8.366, 0.384, 17.844], [9.538, 2.666, 19.948]]}, "structure_after_r2SCAN": {"cell_angstrom": [10.5, 10.5, 29.0], "elements": "O O O O Si O O Si O O O Si O O Si O O Si O O O O O O O O O O Si O Si O Si O O Si O Si O O O O Si O Si O O Si O O Si Si Si O O Si O O O O O Si Si O Si Si O Si Si Si O O O O O O O O O O Hf Hf Hf Hf Hf O Hf O O Hf Hf O O O O O O O O Hf O O O Hf Hf O Hf O O Hf Hf O Hf O O Hf O O O O O O Hf O O Hf Hf Hf O O Hf Hf Hf O Hf O O O O O O O O O Bi Bi O O O Bi O O O O Zr Zr Zr O O O Bi O O Zr O O", "tags": "0100001010110000100011001011011001110111011010101010100011111110001101102121212122212111221212222211221212211112222121111221121121112222111112211111111111111111111111", "positions_angstrom": [[1.927, 1.31, 7.497], [8.619, 6.721, 14.061], [3.949, 4.829, 5.726], [0.362, 1.265, 5.376], [1.901, 1.433, 5.864], [4.692, 8.739, 5.242], [6.814, 5.96, 12.491], [2.369, 4.428, 5.856], [0.896, 1.14, 11.742], [0.579, 6.617, 7.3], [1.398, 7.589, 13.633], [5.704, 5.258, 11.552], [9.398, 4.539, 7.077], [5.057, 4.369, 7.927], [8.849, 8.543, 5.922], [2.846, 0.21, 5.35], [0.485, 8.865, 11.622], [0.757, 1.27, 8.614], [10.086, 7.746, 5.201], [2.122, 8.178, 5.721], [8.015, 8.424, 12.214], [9.332, 6.04, 11.678], [7.41, 8.107, 5.289], [7.438, 3.297, 8.302], [5.596, 2.443, 9.825], [5.612, 6.641, 6.536], [4.826, 8.063, 9.541], [2.939, 8.348, 11.445], [5.364, 5.053, 6.496], [0.346, 3.869, 11.678], [4.046, 2.683, 12.286], [6.166, 9.104, 7.36], [8.04, 3.655, 6.825], [2.784, 2.989, 11.334], [10.479, 5.193, 9.396], [8.58, 8.27, 9.063], [9.86, 1.13, 7.809], [10.455, 10.195, 10.859], [4.736, 1.257, 11.859], [0.84, 2.58, 9.539], [2.357, 2.89, 5.303], [9.269, 9.474, 9.799], [8.168, 6.84, 12.443], [6.804, 4.389, 6.015], [1.214, 2.595, 11.123], [1.598, 4.3, 7.312], [5.327, 8.722, 12.178], [5.981, 8.136, 6.052], [7.142, 10.543, 13.522], [1.528, 5.65, 5.101], [5.593, 0.974, 10.48], [9.491, 1.085, 6.222], [6.084, 3.745, 9.033], [8.904, 10.156, 5.77], [3.611, 9.394, 7.548], [0.962, 7.053, 5.783], [5.108, 3.935, 12.3], [1.354, 6.315, 11.311], [7.691, 7.234, 9.743], [0.937, -0.003, 9.567], [6.364, 4.846, 10.161], [7.8, 10.047, 12.122], [4.447, 7.894, 11.116], [8.875, 8.168, 7.496], [4.966, 9.235, 8.439], [0.256, 5.11, 7.815], [4.491, 6.294, 11.406], [0.114, 5.332, 11.0], [3.306, 9.262, 5.949], [1.573, 7.752, 12.028], [4.979, 0.093, 9.301], [8.444, 2.309, 6.002], [2.244, 6.463, 23.345], [2.227, 0.002, 19.76], [2.24, 1.214, 23.348], [5.75, 0.454, 19.577], [5.741, 8.903, 23.404], [6.031, 8.181, 15.295], [3.988, 1.253, 21.394], [5.958, 5.37, 15.848], [9.242, 5.092, 21.874], [3.992, 2.507, 22.978], [0.493, 7.755, 22.976], [2.293, 3.986, 18.215], [7.49, 7.756, 22.975], [4.311, 3.07, 18.579], [0.535, 6.673, 19.242], [9.228, 0.054, 19.773], [7.491, 1.256, 21.393], [0.492, 2.505, 22.976], [0.408, 1.305, 19.229], [2.242, 8.904, 23.407], [2.256, 7.846, 19.602], [0.493, 3.977, 21.588], [0.488, 1.255, 21.392], [2.242, 3.655, 23.405], [9.24, 6.46, 23.346], [7.489, 6.506, 21.391], [3.599, 2.637, 13.835], [2.21, 9.215, 18.119], [5.74, 6.462, 23.346], [9.242, 3.651, 23.399], [9.674, 1.564, 14.65], [2.244, 10.342, 21.879], [9.517, 8.933, 17.33], [5.741, 1.214, 23.348], [5.741, 5.092, 21.875], [9.324, 6.809, 16.499], [0.541, 5.125, 17.95], [5.732, 4.286, 17.692], [3.842, 1.356, 19.33], [7.491, 9.229, 21.588], [5.742, 10.342, 21.878], [9.242, 8.9, 23.399], [5.742, 3.654, 23.402], [7.675, 1.237, 19.224], [3.989, 6.504, 21.389], [3.52, 10.244, 14.373], [5.766, 7.882, 19.374], [3.854, 5.395, 17.615], [5.717, 5.325, 19.628], [3.991, 3.977, 21.588], [3.991, 7.754, 22.976], [0.476, 10.35, 17.801], [2.485, 3.476, 16.214], [7.492, 2.507, 22.976], [7.527, 6.841, 19.29], [7.376, 6.734, 15.854], [3.992, 9.227, 21.589], [2.335, 5.343, 19.761], [0.012, 6.808, 14.922], [4.037, 6.736, 19.224], [9.243, 10.342, 21.876], [0.495, 9.228, 21.589], [2.242, 5.092, 21.875], [7.491, 3.978, 21.587], [9.356, 7.864, 19.172], [1.585, 1.294, 15.35], [7.147, 2.848, 18.078], [9.193, 5.397, 19.762], [8.972, 3.593, 16.155], [9.242, 1.21, 23.348], [0.491, 6.503, 21.391], [10.001, 9.016, 15.36], [5.678, 9.354, 17.465], [0.522, -0.023, 14.042], [7.495, 8.104, 17.447], [9.275, 0.185, 11.957], [7.517, 5.494, 17.753], [7.672, 1.679, 15.59], [3.862, 8.148, 17.604], [3.467, 0.428, 17.52], [0.878, 7.845, 17.46], [0.604, 4.947, 14.824], [0.402, 3.045, 15.571], [5.354, 9.59, 14.019], [3.65, 1.375, 15.593], [6.953, 0.228, 10.904], [2.089, 2.49, 19.544], [5.587, 0.477, 15.64], [3.956, 4.629, 15.057], [0.44, 2.686, 17.625], [5.027, 3.078, 16.019], [9.194, 4.051, 18.128], [8.14, 0.33, 17.332], [9.254, 2.561, 19.499]]}, "run_times": ["melt and quench of 2 cells with the learned potential PET-MAD, 64 runs (166 atoms): 2,964 to 5,564 s each on 4 vCPUs (AMD EPYC).", "r²SCAN relaxation, 128 runs (166 atoms): 110 to 725 s each on 16 vCPUs (AMD EPYC, Intel Xeon).", "HSE06 single point, 4 runs (166 atoms): 494 to 808 s each on 16 vCPUs (AMD EPYC, Intel Xeon)."]}